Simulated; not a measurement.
{"formula": "Cu2MgTe3", "space_group": "P2_1/m", "property": "relaxed structure and formation energy", "method": {"name": "r²SCAN+rVV10", "program": "dft", "known_error": "On layered crystals in our tests, it missed measured formation enthalpies by 0.08 eV per atom and volumes by 1.9% on average. Its competing phases and elements may have used any of our builds. Put on one zero, their energies agreed within 0.13 meV per atom in nine of ten, but about one magnetic run in fifty ended in another state."}, "notes": ["A learned potential took the relaxation's first steps, and DFT finished it. No distortion of lower symmetry was looked for, except any that an order of spins or orbitals brings, so the crystal may be unstable against one.", "The values with spin–orbit coupling rest on a further run, with no atom moved. All the others leave it out.", "The hull is built from a list of measured and predicted phases of these elements, in the same method. Most of those were relaxed by a learned potential and then loosely by DFT, which in a few left the potential's cell as it was.", "In our tests the cohesive energies of 22 transition metals missed by 0.4 eV per atom on average, and a compound carries its elements' errors in proportion.", "The states at the Fermi level are averaged over about 0.1 eV.", "A label such as Cu1 counts that element's sites, in the structure's order.", "The formation energy is relative to fcc Cu, hcp Mg and trigonal Te.", "Our list of phases has no other structure of this formula, so none was compared."], "structure": {"cell": {"a": 8.148, "b": 3.348, "c": 11.183, "beta": 103.57}, "sites": [["Cu", "2e", -0.0043, 0.25, 0.0863], ["Cu", "2e", 0.4032, 0.25, 0.4252], ["Mg", "2e", 0.7272, 0.25, 0.8012], ["Te", "2e", 0.0755, 0.25, 0.3273], ["Te", "2e", 0.2632, 0.25, 0.9827], ["Te", "2e", 0.3969, 0.25, 0.6596]], "relaxed_in": "r²SCAN+rVV10", "before_relaxation": {"source": "a calculated one from the Alexandria database", "space_group": "P2_1/m", "cell": {"a": 8.654, "b": 3.282, "c": 11.631, "beta": 105.86}, "sites": [["Cu", "2e", 0.0061, 0.25, 0.0883], ["Cu", "2e", 0.4022, 0.25, 0.4267], ["Mg", "2e", 0.7175, 0.25, 0.7947], ["Te", "2e", 0.0867, 0.25, 0.324], ["Te", "2e", 0.2544, 0.25, 0.9853], ["Te", "2e", 0.4002, 0.25, 0.6569]]}}, "values": {"formation_energy_eV_per_atom": -0.284, "energy_above_hull_meV_per_atom": 111, "cohesive_energy_eV_per_atom": 3.22, "band_gap_eV": 0.0, "states_at_fermi_level_per_eV_per_atom": 0.26, "unenhanced_sommerfeld_coefficient_mJ_per_K2_per_mol_of_atoms": 0.61, "density_g_per_cm3": 5.98, "volume_Å3_per_atom": 24.71, "magnetic_order": "none", "formation_energy_with_spin_orbit_eV_per_atom": -0.278, "band_gap_with_spin_orbit_eV": 0.0, "states_at_fermi_level_with_spin_orbit_per_eV_per_atom": 0.27, "dimensions_of_bonding": 2, "is_polar": false, "nearest_neighbours_Å": {"Cu–Cu": 2.57, "Cu–Te": 2.62, "Mg–Te": 2.78}, "neighbours": {"Cu1": "2 Cu at 2.57 Å, 4 Te (1 at 2.62, 2 at 2.66 and 1 at 2.70 Å) and 2 Mg at 2.85 Å", "Cu2": "2 Cu at 2.62 Å, 4 Te (1 at 2.63, 1 at 2.64 and 2 at 2.66 Å) and 2 Mg at 3.01 Å", "Mg": "5 Te (1 at 2.78, 2 at 2.92 and 2 at 2.93 Å) and 4 Cu (2 at 2.85 and 2 at 3.01 Å)", "Te1": "2 Cu at 2.62 and 2.64 Å (114° apart) and 2 Mg at 2.92 Å", "Te2": "3 Cu (2 at 2.66 and 1 at 2.70 Å) and 2 Mg at 2.93 Å", "Te3": "3 Cu (1 at 2.63 and 2 at 2.66 Å) and 1 Mg at 2.78 Å"}, "shortest_distances_of_other_pairs_Å": {"Mg–Mg": 3.35}, "lowest_mixture_of_other_formulas": [{"formula": "Cu5Te4", "space_group": "Pmm2", "share_of_atoms": 0.6, "formation_energy_eV_per_atom": -0.076, "structure_is_from": "our own calculations"}, {"formula": "MgTe", "space_group": "P6_3mc", "share_of_atoms": 0.2, "formation_energy_eV_per_atom": -1.029, "structure_is_from": "the Materials Project"}, {"formula": "MgTe2", "space_group": "Pa-3", "share_of_atoms": 0.2, "formation_energy_eV_per_atom": -0.716, "structure_is_from": "the Materials Project"}], "energy_above_that_mixture_meV_per_atom": 111}, "notes_on_the_results": {"notes": ["Through its 4 Te, Cu1 shares edges with 2 Cu and 3 Mg, and corners with 3 Cu (Cu–Te–Cu 78 to 114°) and 2 Mg. Through its 4 Te, Cu2 shares edges with 2 Cu and 2 Mg, and corners with 3 Cu (Cu–Te–Cu 78 to 114°) and 1 Mg. Through its 5 Te, Mg shares edges with 5 Cu and 2 Mg, and corners with 3 Cu.", "The strongest bonds, judged by their lengths, form layers, and the shortest contact between those is Te–Te at 4.01 Å.", "No lower state came from starting with parallel spins."]}, "run_times": {"relaxation_and_ground_state": ["The learned potential PET-MAD, first guess at the structure, which DFT may not use (12 atoms): 12 s on 4 vCPUs (AMD EPYC).", "r²SCAN+rVV10 single point (12 atoms, 30 k-points, spin-polarised): 21 s on 4 vCPUs (Intel Xeon).", "r²SCAN+rVV10 single point, 3 runs (12 atoms, 120 k-points, light settings): from 8 s to 20 s (both of those: spin-polarised) on 16 vCPUs, summing to 40 s.", "r²SCAN+rVV10 relaxation, 2 runs (12 atoms): 18 s (140 k-points, 8 steps) and 45 s (320 k-points, 5 steps) on 16 vCPUs.", "r²SCAN+rVV10 single point with band energies (12 atoms, 144 k-points, bands at 219 k-points): 27 s on 16 vCPUs (Intel Xeon).", "r²SCAN+rVV10 single point with density of states (12 atoms, 72 k-points, 576-point k-mesh for the density of states): 21 s on 16 vCPUs (Intel Xeon).", "r²SCAN+rVV10+SOC single point with density of states (12 atoms, 72 k-points, 576-point k-mesh for the density of states): 97 s on 16 vCPUs (Intel Xeon).", "Together these used 68 vCPU-minutes."]}}